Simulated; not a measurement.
{"formula": "Ba5Se4S", "space_group": "Immm", "property": "point defect", "of": {"defect": "Ba vacancy", "site": ["Ba", "2a", 0, 0, 0]}, "method": {"name": "r²SCAN+rVV10 supercell at one k-point, searched from several starting structures in PBEsol, corrected for its size, and set against HSE06's band edges", "program": "VASP 6.6.1, with our DFT code for the band edges and the permittivity, and pydefect 0.10.1 for the correction", "known_error": "This sort of defect wasn't checked systematically, but donors' levels deeper than 0.1 eV were 0.4 eV from measured ones on average, and anion vacancies' 0.6 eV, and localised holes were up to 0.8 eV too deep; formation energies were 0.5 eV off for Schottky and Frenkel pairs, nearly all in halides, and a like calculation of neutral oxygen vacancies was 0.8 eV off."}, "notes": ["Charges from +4 to −2 were calculated, in a supercell of 50 atoms whose images lie 11.4 Å apart. There, at one mean-value k-point, away from Γ, VASP relaxed 33 defect structures with PBEsol, and then, with r²SCAN+rVV10, the best at each charge that the defect held. A relaxation stops, often at its first step in the second functional, once it is predicted to gain under 4 meV more in the first or 8 meV in the second, and that gain is counted. One that runs out of steps may have up to 50 meV left. The size correction (after Kumagai and Oba) uses a static permittivity of 12.1 to 12.5 by axis. Of three sites it is on the one that is lowest at a charge of −2, by 0.15 and 0.20 eV in PBEsol. Its other charges were started only there, and on another site its levels may differ.", "The remaining notes are on the crystal's structure and ground state.", "The gap in r²SCAN+rVV10 is typically 20 to 30% too narrow, by our tests."], "caution": "Some of these results are doubtful; see the notes after them.", "values": {"host_band_gap_eV": 2.84, "stable_charges": [4, 2, -1, -2], "further_charges_may_be_stable": true, "transition_levels": [{"charges": "+4/+2", "above_valence_band_eV": 0.07, "below_conduction_band_eV": 2.76}, {"charges": "+2/-1", "above_valence_band_eV": 0.54, "below_conduction_band_eV": 2.29}, {"charges": "-1/-2", "above_valence_band_eV": 0.83, "below_conduction_band_eV": 2.01, "kind": "hole localised at the defect"}], "formation_energy_with_fermi_level_at_valence_band_top_eV": {"+4": 1.49, "+3": 1.62, "+2": 1.64, "+1": 2.41, "0": 3.07, "-1": 3.27, "-2": 4.1}, "formation_energy_with_fermi_level_in_mid_gap_eV": 1.26, "growth_for_these_energies": {"favours_the_defect": "most", "chemical_potentials_from_elements_at_0_K_eV": {"Ba": -4.65}, "in_equilibrium_with": ["solid BaSe from the Materials Project", "solid BaSe₃ from the Materials Project"]}, "opposite_growth": {"chemical_potentials_from_elements_at_0_K_eV": {"Ba": 0.0}, "in_equilibrium_with": ["elemental Ba"], "adds_to_formation_energy_eV": 4.65}, "unpaired_electrons": {"+4": 0, "+2": 0, "-1": 1, "-2": 0}, "capture_of_a_carrier": {"charge_before": -1, "captures": "electron", "zero_phonon_line_eV": 2.01, "relaxation_energy_eV": 0.4, "mean_phonon_energy_meV": 16, "huang_rhys_factor": 24.3, "classical_barrier_to_nonradiative_capture_eV": 1.63, "emission_peak_if_radiative_eV": 1.61, "emission_width_at_300_K_eV": 0.34}}, "structure": {"cell": {"a": 4.64, "b": 6.57, "c": 23.216}, "sites": [["Ba", "2a", 0, 0, 0], ["Ba", "4i", 0, 0, 0.2007], ["Ba", "4i", 0, 0, 0.4036], ["Se", "4j", 0.5, 0, 0.0996], ["Se", "4j", 0.5, 0, 0.3016], ["S", "2d", 0.5, 0, 0.5]], "relaxed_in": "r²SCAN+rVV10", "starting_structure": "a calculated one from the Alexandria database"}, "ground_state": {"method": "r²SCAN+rVV10", "program": "our DFT code", "energy_above_hull_meV_per_atom": 4, "magnetic_order": "none"}, "notes_on_the_results": {"notes": ["Aligned by the mean electrostatic potential, HSE06's valence-band top lies 0.33 eV below r²SCAN+rVV10's, and its conduction-band bottom 0.27 eV above r²SCAN+rVV10's, whose gap is 2.24 eV with the supercell's settings. Unless it is said below, a deep level stays put while those edges move, so its depth changes by that edge's shift.", "The level (+4/+2) takes more than one electron at once, but there the charge +3 lies 0.05 eV higher, so near that a negative U isn't shown. The level (+2/−1) takes more than one electron at once (negative U), and there the charge +1 lies 0.23 eV higher and 0 lies 0.34 eV higher. At the level (−1/−2) the hole is localised on a single Se (one with 5 Ba neighbours). Its energy is taken from the orbital that it empties, in the distorted cell with that orbital filled, since r²SCAN would spread it out, and moves with the valence-band top from r²SCAN to HSE06.", "At a charge of −2, its 4 nearest Se (at first 3.28 Å away) move about 0.1 Å outwards, and its 2 nearest S (at first 3.28 Å away) move about 0.25 Å outwards. At a charge of +2, one Se atom nearby moves 2.9 Å, into the empty site, and then has 1 S at 2.26 Å and 1 Se at 2.45 Å. At a charge of +4, one Se atom nearby moves 3.7 Å, into the empty site, and then has 1 S at 2.24 Å and 3 Se at 2.41 to 2.81 Å. At a charge of −1 the defect has the localised hole. 70% of its orbital is on one Se. The Se's 5 bonds to Ba, of 3.20 to 3.24 Å, lengthen by between 0.10 and 0.13 Å.", "At a charge of 0 it or the atoms near it can rearrange, but the best such structure that was found misses being stable by 0.34 eV where it comes nearest: one Se atom nearby moves 1.2 Å towards the site, and then has 1 Se at 2.42 Å, while one other Se atom moves 1.1 Å towards the site.", "These energies put the crystal 4 meV per atom above its competing phases of other formulas, which is within the functional's error, so it is taken as level with them, which narrows the chemical potentials' range or fixes them.", "At a charge of −1 the defect can capture an electron from the conduction-band bottom, which frees 2.01 eV. The atoms then move, by 3.1 amu^½ Å in mass-weighted distance, and give 0.40 eV to phonons, so the emission peaks at 1.61 eV. Of that relaxation, 0.17 eV is the correction for the cell's size, mostly for the ions' polarisation beyond it. The motion and its forces are only those within the cell. By the forces that set off that motion, the phonons' mean energy is 16 meV, and so the Huang–Rhys factor is 24. That makes the band 0.19 eV wide at half its height in the cold, and 0.34 eV at 300 K. The two states' parabolas cross 1.6 eV up, which is the classical barrier to capture without light. Any error in HSE06's gap passes into these energies. Stiff modes rule the phonons' mean energy, so the Huang–Rhys factor is a lower bound. In our tests in GaN, this method's emission peaks were 0.15 to 0.9 eV too low.", "At a charge of 0 or above, the vacancy's holes can bond the anions around it in many ways. So further starting structures brought those anions together, or moved one towards the empty site. The most promising new structures, if any, were also relaxed in r²SCAN+rVV10, and count where it finds them clearly lower. A still lower one isn't ruled out. That near the valence-band top, and at so high a charge, (+4/+2) may not lie in the gap at all, given the error of the correction for the cell's size.", "With the Fermi level less than 0.79 eV below the conduction-band bottom its energy is below zero, so it would form until it had pushed the Fermi level back.", "The level (+4/+2) lies inside r²SCAN's own valence band, and would leave the gap if it moved with that edge to HSE06's. At a charge of +4 it has in effect become Se on Ba's site beside a vacancy of Se. No barrier to that change was calculated, so a plain vacancy may persist, with other levels. Only the nearest neighbours are listed, so longer bonds may be left out. HSE06 often makes so wide a gap too narrow, by a few tenths of an eV or, in the widest, by over 2 eV, so levels may lie further from one edge or both than is given, and one just inside the true gap may be missed. The edges' error also passes into the formation energies of charged states, and of those with a shallow or localised carrier."]}, "run_times": {"this_property": ["Our DFT code, r²SCAN single point, 2 runs (10 atoms): 9 s (25 k-points) and 16 s (120 k-points) on 4 vCPUs (AMD EPYC).", "Our DFT code, r²SCAN single point with band energies, 2 runs (10 atoms, 25 k-points): 10 s (bands at 13 k-points) and 20 s (bands at 59 k-points) on 4 vCPUs (AMD EPYC).", "Our DFT code, HSE06 single point with band energies (10 atoms, 25 k-points, bands at 4 k-points): 1.9 min on 16 vCPUs (Intel Xeon).", "Our DFT code, r²SCAN single point with band energies (10 atoms, 64 k-points, bands at 4 k-points): 31 s on 4 vCPUs (Intel Xeon).", "Our DFT code, r²SCAN DFPT Γ-point phonons, permittivity and Born charges with their ground state (10 atoms, 40 k-points, further k-points of its own for the field's response): 61 s on 16 vCPUs (Intel Xeon).", "pydefect, finite-size charge corrections, 44 runs: 1 to 4 s each on 4 vCPUs, summing to 1.7 min.", "Its runs, timed or not, include those on the perfect crystal, and any on an element, but not those behind its hull of competing phases."]}}